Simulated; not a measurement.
{"formula": "ScNi4Cu8", "space_group": "I4/mmm", "property": "relaxed structure and formation energy", "method": {"name": "r²SCAN", "program": "dft", "known_error": "On alloys and other crystals with few anions or none in our tests, it missed measured formation enthalpies by 0.05 eV per atom and volumes by 1.5% on average. Its competing phases and elements may have used any of our builds. Put on one zero, their energies agreed within 0.13 meV per atom in nine of ten, but about one magnetic run in fifty ended in another state."}, "notes": ["A learned potential took the relaxation's first steps, and DFT finished it. No distortion of lower symmetry was looked for, except any that an order of spins or orbitals brings, so the crystal may be unstable against one.", "The hull is built from a list of measured and predicted phases of these elements, in the same method. Most of those were relaxed by a learned potential and then loosely by DFT, which in a few left the potential's cell as it was.", "In our tests the cohesive energies of 22 transition metals missed by 0.4 eV per atom on average, and a compound carries its elements' errors in proportion.", "The states at the Fermi level are averaged over about 0.1 eV.", "A label such as Cu1 counts that element's sites, in the structure's order.", "The formation energy is relative to hcp Sc (ferromagnetic in r²SCAN, unlike the real metal; the moments lower that metal by about 40 meV per Sc atom), ferromagnetic fcc Ni and fcc Cu.", "Our list of phases has no other structure of this formula, so none was compared."], "values": {"formation_energy_eV_per_atom": -0.058, "energy_above_hull_meV_per_atom": 68, "cohesive_energy_eV_per_atom": 4.2, "band_gap_eV": 0.0, "states_at_fermi_level_per_eV_per_atom": 0.48, "unenhanced_sommerfeld_coefficient_mJ_per_K2_per_mol_of_atoms": 1.13, "density_g_per_cm3": 8.32, "volume_Å3_per_atom": 12.1, "magnetic_order": "none", "dimensions_of_bonding": 3, "is_polar": false, "nearest_neighbours_Å": {"Ni–Ni": 2.36, "Ni–Cu": 2.37, "Cu–Cu": 2.46, "Sc–Cu": 2.85}, "neighbours": {"Sc": "12 Cu (4 at 2.85 and 8 at 2.96 Å) and 8 Ni at 3.12 Å", "Ni": "2 Ni at 2.36 Å, 8 Cu (4 at 2.37 and 4 at 2.49 Å) and 2 Sc at 3.12 Å [icosahedron]", "Cu1": "9 Cu (5 at 2.46 to 2.61 and 4 at 2.93 Å), 4 Ni at 2.49 Å and 1 Sc at 2.85 Å", "Cu2": "4 Ni at 2.37 Å, 6 Cu (2 at 2.52, 2 at 2.59 and 2 at 2.61 Å) and 2 Sc at 2.96 Å [distorted icosahedron]"}, "lowest_mixture_of_other_formulas": [{"formula": "Cu", "share_of_atoms": 0.615}, {"formula": "ScNi4", "space_group": "C2/m", "share_of_atoms": 0.385, "formation_energy_eV_per_atom": -0.329, "structure_is_by_analogy": true}], "energy_above_that_mixture_meV_per_atom": 68}, "structure": {"cell": {"a": 8.166, "c": 4.72}, "sites": [["Sc", "2a", 0, 0, 0], ["Ni", "8f", 0.25, 0.25, 0.25], ["Cu", "8i", 0.3493, 0, 0], ["Cu", "8j", 0.2821, 0.5, 0]], "relaxed_in": "r²SCAN", "before_relaxation": {"source": "a calculated one from the Alexandria database", "space_group": "I4/mmm", "cell": {"a": 8.249, "c": 4.801}, "sites": [["Sc", "2a", 0, 0, 0], ["Ni", "8f", 0.25, 0.25, 0.25], ["Cu", "8i", 0.3482, 0, 0], ["Cu", "8j", 0.2828, 0.5, 0]]}}, "notes_on_the_results": {"notes": ["No lower state came from starting with parallel or opposed spins."]}, "run_times": {"relaxation_and_ground_state": ["The learned potential PET-OMat, first guess at the structure, which DFT may not use (13 atoms): 8 s on 4 vCPUs (AMD EPYC).", "r²SCAN single point, 6 runs (13 atoms): from 20 s (256 k-points, light settings) to 48 s (648 k-points) on 4 vCPUs (Intel Xeon), summing to 3.5 min.", "r²SCAN single point, 5 runs (spin-polarised, light settings): from 16 s (13 atoms, 256 k-points) to 94 s (26 atoms, 128 k-points) on 16 vCPUs, summing to 3.1 min.", "r²SCAN relaxation, 2 runs (13 atoms): 19 s (648 k-points, 5 steps) and 21 s (256 k-points, 6 steps) on 16 vCPUs (Intel Xeon).", "r²SCAN single point with band energies (13 atoms, 320 k-points, bands at 145 k-points): 23 s on 16 vCPUs (Intel Xeon).", "Together these used 81 vCPU-minutes."]}}